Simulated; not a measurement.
{"formula": "FeOF", "space_group": "Pnma", "property": "electric field gradients and quadrupole couplings", "method": {"name": "r²SCAN+U (U = 2.5 eV on Fe)", "program": "dft", "known_error": "In our tests on 74 crystals, none a known magnet or with a U, 83 quadrupole couplings lay typically 10% from the measured ones, but small ones can be far off, and in four salts with nearly degenerate d orbitals Fe's Mössbauer splittings were mostly 1.6 to 3 times too large."}, "notes": ["The gradients are for atoms at rest. Vzz is the tensor's principal value of largest size. A coupling is the size of eQVzz/h, for the isotope's tabulated quadrupole moment Q (Stone, IAEA, INDC(NDS)-0833, 2021).", "The gradients are those of the magnetic state, whose order, uneven filling of the orbitals or slight distortion can give a site a gradient or an asymmetry that the structure's symmetry forbids. Where it makes a site's atoms differ, the largest is given. An NQR line leaves out the hyperfine field of that order, which would split it.", "The remaining notes are on the crystal's structure and ground state.", "In our tests on oxides, the gap in r²SCAN with a U missed measured ones by 0.5 eV on average, and was about as often too wide as too narrow.", "r²SCAN+U can choose the wrong magnetic order, or give one to a crystal that really has none."], "caution": "The crystal's structure or ground state is in some doubt; see the notes after the results.", "structure": {"cell": {"a": 9.577, "b": 3.037, "c": 4.962}, "sites": [["Fe", "4c", 0.1572, 0.25, 0.0218], ["O", "4c", 0.2714, 0.25, 0.3282], ["F", "4c", 0.4683, 0.25, 0.6928]], "relaxed_in": "r²SCAN+U (U = 2.5 eV on Fe)", "starting_structure": "a calculated one from the Materials Project"}, "values": {"sites": {"Fe": {"Vzz_1e21_V_per_m2": 4.99, "asymmetry": 0.31}, "O": {"Vzz_1e21_V_per_m2": -5.39, "asymmetry": 0.38, "Vzz_axis": "at 89° to its shortest bond (to Fe)", "isotope": "17O", "quadrupole_coupling_size_MHz": 3.34, "highest_NQR_line_MHz": 0.975}, "F": {"Vzz_1e21_V_per_m2": -4.67, "asymmetry": 0.54}}}, "ground_state": {"method": "r²SCAN+U", "program": "dft", "energy_above_hull_meV_per_atom": 19, "magnetic_order": "antiferromagnetic"}, "notes_on_the_results": {"notes": ["By Löwdin's projections, O's p orbital along the axis of Vzz holds 1.81 electrons, and the two across it 1.69 each on average. These counts move charge from anions to cations, so they compare only between sites with like neighbours, and to about 0.03 electron. In our tests an imbalance of under 0.2 electron followed the gradient poorly.", "The remaining notes are on the crystal's structure and ground state.", "Another structure of this formula, one from the Materials Project in space group P4_2/m, lies 17 meV per atom below the crystal."]}, "run_times": {"this_property": ["r²SCAN+U single point with electric field gradients (12 atoms, 270 k-points, spin-polarised): 61 s on 4 vCPUs (AMD EPYC).", "r²SCAN+U single point (12 atoms, 270 k-points, spin-polarised): 70 s on 4 vCPUs (AMD EPYC).", "Together these used 8.7 vCPU-minutes."]}}